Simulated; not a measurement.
{"material": "amorphous Al₀.₆Sc₀.₄O₀.₉₁N₀.₃₉ on monolayer WSe₂", "family": "amorphous insulators on monolayer channels", "design": {"channel": "WSe2", "host": "Al", "guest": "Sc", "share": 0.4, "nitrogen": 0.3}, "what": "one cell of amorphous Al₀.₆Sc₀.₄O₀.₉₁N₀.₃₉", "formula": "Al31Sc21N20O48", "method": "Quenched from the melt with the learned potential PET-MAD, which also gave the vibrations, and relaxed with its cell in r²SCAN (our DFT code). The gap with vibrations is from one snapshot, so its difference from the gap at rest is noisy. A gap is at Γ. It passes over one filled level for every 20 anions, and up to as many empty ones that are spread over fewer than ten atoms. Our DFT code is version 0.2.0, and VASP is version 6.6.1, in our patched build r10. PET-MAD gives forces in two ways, as the gradient of its energy and by a quicker direct prediction, which needn't agree with it. This cell was quenched with the gradient, and the glasses in the method's own check against measurements with the direct forces. The optical permittivity is from r²SCAN in VASP.", "check_against_measurements": {"summary": "This method failed its check, against 20 barriers for holes by photoemission on MoS₂ and WS₂ of one or more layers. A change of insulator was 1.31 eV off (root mean square), where 0.5 was allowed and predicting no change gives 1.28. The values were 1.0 eV off, and the worst, one each of TiO₂ and ZnO, 2.5 eV. Three changes of channel on silica were 0.95 eV off, against 0.57. Six conduction edges by internal photoemission were from 0.4 eV too low to 1.4 eV too high. These figures are from before hydrogen was tethered to the anions in the melt. The channel's gap, which the barrier for electrons subtracts, is unchecked, as are the density, the permittivity and the bonds.", "properties": {}}, "caveats": ["By our own rule, a cell is partly crystallised if its cations' strongest Bragg peak is over half a perfect crystal's. Glassy ones have 0.15 to 0.4 of it, and some lie between.", "The hybrid's gaps of these glasses can miss those of real films by about 2 eV either way. Silica's is 9.9 eV against a measured 8.9 (Afanas'ev and Stesmans, 2000)."], "quench_ps": 14.4, "partly_crystallised": false, "density_g_cm3": 3.265, "optical_permittivity_zz": 3.887, "gap_ev": {"r2scan": 3.33, "hse06": 4.197, "dielectric_dependent_pbe0": 4.993, "dielectric_dependent_pbe0_with_vibrations": 4.694}, "cations": {"Al": {"anions_around": 4.387, "median_bond_angstrom": 1.834}, "Sc": {"anions_around": 5.429, "median_bond_angstrom": 2.125}}, "largest_force_left_ev_angstrom": 0.046, "structure_from_learned_potential": {"lattice_angstrom": [[11.31, 0.0, 0.0], [0.0, 11.31, 0.0], [0.0, 0.0, 11.31]], "sites_fractional": [["O", 0.2928, 0.0127, 0.5676], ["Al", 0.1406, 0.0421, 0.5971], ["O", 0.3067, 0.3963, 0.1516], ["O", 0.309, 0.7785, 0.9526], ["Al", 0.7787, 0.9026, 0.9164], ["O", 0.2571, 0.094, 0.0105], ["Al", 0.4677, 0.426, 0.1732], ["Sc", 0.2473, 0.9439, 0.9065], ["O", 0.4494, 0.0777, 0.1783], ["Al", 0.6438, 0.7256, 0.8408], ["Sc", 0.9263, 0.5773, 0.2005], ["O", 0.1353, 0.6166, 0.5014], ["N", 0.4379, 0.8025, 0.1913], ["Sc", 0.7969, 0.3351, 0.4759], ["O", 0.2905, 0.9572, 0.3356], ["N", 0.3803, 0.2097, 0.6871], ["N", 0.8607, 0.1742, 0.4012], ["O", 0.7793, 0.4243, 0.3001], ["Al", 0.4007, 0.9679, 0.4569], ["Al", 0.5621, 0.0276, 0.8821], ["O", 0.8924, 0.0698, 0.687], ["O", 0.7785, 0.6504, 0.7834], ["O", 0.9343, 0.8984, 0.2783], ["O", 0.154, 0.898, 0.0945], ["O", 0.6172, 0.0921, 0.7219], ["Al", 0.4535, 0.7754, 0.0236], ["Sc", 0.6556, 0.5887, 0.073], ["Sc", 0.7952, 0.4587, 0.7305], ["Al", 0.5162, 0.4478, 0.4439], ["Al", 0.9932, 0.337, 0.6588], ["O", 0.6199, 0.3516, 0.5182], ["Al", 0.2281, 0.2641, 0.6918], ["N", 0.9612, 0.7459, 0.6016], ["Al", 0.596, 0.3305, 0.9375], ["Sc", 0.1405, 0.7171, 0.1225], ["O", 0.7428, 0.6618, 0.221], ["N", 0.065, 0.3637, 0.03], ["Al", 0.8366, 0.1111, 0.026], ["N", 0.1196, 0.9614, 0.7496], ["Sc", 0.7984, 0.8219, 0.1658], ["O", 0.1727, 0.4148, 0.676], ["N", 0.5655, 0.6055, 0.4189], ["O", 0.5186, 0.4181, 0.8219], ["Sc", 0.0112, 0.8198, 0.4175], ["N", 0.1971, 0.2619, 0.851], ["Sc", 0.9006, 0.6771, 0.9408], ["O", 0.1555, 0.765, 0.3125], ["Al", 0.1107, 0.324, 0.4594], ["N", 0.8328, 0.297, 0.6461], ["Al", 0.98, 0.0225, 0.8028], ["Al", 0.289, 0.3415, 0.3062], ["O", 0.533, 0.9184, 0.0072], ["O", 0.418, 0.8093, 0.4353], ["O", 0.8378, 0.5286, 0.0334], ["N", 0.8097, 0.5494, 0.5607], ["Al", 0.8922, 0.0715, 0.5262], ["Al", 0.1805, 0.5992, 0.351], ["O", 0.3158, 0.5862, 0.7744], ["O", 0.7276, 0.0553, 0.9259], ["O", 0.6591, 0.8838, 0.7997], ["O", 0.2332, 0.4241, 0.4318], ["O", 0.5339, 0.1884, 0.9279], ["Al", 0.4791, 0.6665, 0.2919], ["Sc", 0.266, 0.5273, 0.5907], ["O", 0.9957, 0.4173, 0.5134], ["N", 0.9613, 0.4304, 0.7999], ["O", 0.6699, 0.9412, 0.2308], ["Sc", 0.6926, 0.0664, 0.3622], ["Sc", 0.1076, 0.1951, 0.9929], ["O", 0.5008, 0.9358, 0.5994], ["Al", 0.5268, 0.9442, 0.1646], ["Al", 0.7095, 0.3178, 0.192], ["Al", 0.9734, 0.5862, 0.5199], ["N", 0.1079, 0.2124, 0.5906], ["O", 0.9145, 0.8786, 0.8355], ["O", 0.3086, 0.1889, 0.3067], ["O", 0.3294, 0.6343, 0.3283], ["Sc", 0.5347, 0.7338, 0.5527], ["O", 0.746, 0.0079, 0.524], ["O", 0.0919, 0.7112, 0.8337], ["Al", 0.3124, 0.8045, 0.3136], ["Al", 0.6543, 0.949, 0.6402], ["O", 0.0265, 0.9835, 0.5035], ["Al", 0.8074, 0.6988, 0.6324], ["Sc", 0.2662, 0.0594, 0.196], ["O", 0.1973, 0.565, 0.9913], ["N", 0.5309, 0.6547, 0.9422], ["O", 0.9277, 0.6482, 0.3756], ["Sc", 0.7685, 0.1783, 0.7608], ["O", 0.0621, 0.0961, 0.1623], ["N", 0.8349, 0.2437, 0.113], ["N", 0.9677, 0.727, 0.1025], ["O", 0.6342, 0.2081, 0.2727], ["N", 0.6041, 0.3915, 0.0849], ["O", 0.8788, 0.9644, 0.0613], ["O", 0.7371, 0.3291, 0.8671], ["N", 0.1056, 0.5515, 0.2191], ["Al", 0.4087, 0.0458, 0.6755], ["Al", 0.4747, 0.186, 0.3007], ["Al", 0.0136, 0.9441, 0.1482], ["Sc", 0.9622, 0.2137, 0.2536], ["N", 0.3975, 0.0078, 0.8312], ["O", 0.5471, 0.6611, 0.7146], ["O", 0.5061, 0.5747, 0.1731], ["O", 0.6956, 0.7965, 0.5839], ["N", 0.746, 0.7629, 0.9895], ["N", 0.456, 0.3605, 0.3212], ["O", 0.9503, 0.1357, 0.9104], ["Al", 0.2332, 0.6659, 0.8784], ["Al", 0.1687, 0.4578, 0.1086], ["O", 0.4273, 0.459, 0.5776], ["Sc", 0.1313, 0.4305, 0.8618], ["Al", 0.0316, 0.8131, 0.7314], ["Sc", 0.51, 0.3244, 0.6598], ["Al", 0.4695, 0.5703, 0.8155], ["Sc", 0.3617, 0.1806, 0.8851], ["Sc", 0.8909, 0.3705, 0.9758], ["Sc", 0.7433, 0.5851, 0.3871], ["O", 0.105, 0.2971, 0.3079], ["O", 0.5095, 0.0735, 0.4098]]}, "structure_after_r2scan": {"lattice_angstrom": [[11.26, -0.099, 0.021], [-0.099, 11.354, 0.081], [0.021, 0.081, 11.255]], "sites_fractional": [["O", 0.2938, 0.0147, 0.5683], ["Al", 0.1414, 0.0449, 0.5956], ["O", 0.3057, 0.3978, 0.1509], ["O", 0.3071, 0.7795, 0.9553], ["Al", 0.7766, 0.9021, 0.9164], ["O", 0.2565, 0.0948, 0.0098], ["Al", 0.4675, 0.425, 0.1735], ["Sc", 0.2447, 0.9449, 0.9075], ["O", 0.4505, 0.0764, 0.1779], ["Al", 0.6438, 0.7241, 0.8405], ["Sc", 0.9246, 0.5785, 0.2009], ["O", 0.1344, 0.6161, 0.5015], ["N", 0.4378, 0.8008, 0.1923], ["Sc", 0.7988, 0.3341, 0.4744], ["O", 0.2913, 0.9537, 0.3371], ["N", 0.3816, 0.2108, 0.686], ["N", 0.8644, 0.1755, 0.4004], ["O", 0.783, 0.4255, 0.2973], ["Al", 0.3999, 0.9644, 0.4599], ["Al", 0.5608, 0.0292, 0.883], ["O", 0.89, 0.0706, 0.6857], ["O", 0.7778, 0.6486, 0.7848], ["O", 0.9347, 0.8968, 0.2794], ["O", 0.1547, 0.9009, 0.0954], ["O", 0.6158, 0.09, 0.7223], ["Al", 0.4532, 0.7752, 0.0241], ["Sc", 0.657, 0.5888, 0.0729], ["Sc", 0.7969, 0.459, 0.7296], ["Al", 0.5148, 0.4469, 0.4437], ["Al", 0.9945, 0.3366, 0.6592], ["O", 0.6217, 0.3554, 0.5176], ["Al", 0.2295, 0.2653, 0.6899], ["N", 0.9633, 0.745, 0.6025], ["Al", 0.5956, 0.3314, 0.9383], ["Sc", 0.1424, 0.7193, 0.1211], ["O", 0.7437, 0.6608, 0.2215], ["N", 0.0648, 0.3621, 0.0307], ["Al", 0.836, 0.1098, 0.0258], ["N", 0.1191, 0.9649, 0.749], ["Sc", 0.7976, 0.822, 0.1674], ["O", 0.1735, 0.4141, 0.6743], ["N", 0.5651, 0.6056, 0.4182], ["O", 0.5136, 0.418, 0.8262], ["Sc", 0.0138, 0.8185, 0.4175], ["N", 0.1989, 0.2631, 0.85], ["Sc", 0.9028, 0.6817, 0.9404], ["O", 0.1563, 0.7628, 0.3104], ["Al", 0.1097, 0.325, 0.4597], ["N", 0.8321, 0.2976, 0.6466], ["Al", 0.9788, 0.0239, 0.8008], ["Al", 0.2862, 0.3382, 0.3056], ["O", 0.5329, 0.9183, 0.0069], ["O", 0.4135, 0.8065, 0.4422], ["O", 0.8405, 0.5298, 0.0329], ["N", 0.81, 0.5502, 0.5618], ["Al", 0.8931, 0.0694, 0.5245], ["Al", 0.1791, 0.5973, 0.3507], ["O", 0.3132, 0.5882, 0.7737], ["O", 0.7267, 0.0536, 0.9258], ["O", 0.6609, 0.881, 0.7976], ["O", 0.2337, 0.4256, 0.4307], ["O", 0.5356, 0.1887, 0.9275], ["Al", 0.4783, 0.6641, 0.2902], ["Sc", 0.2675, 0.5287, 0.5874], ["O", 0.9945, 0.4168, 0.5118], ["N", 0.9638, 0.4297, 0.7987], ["O", 0.6697, 0.9414, 0.2307], ["Sc", 0.6913, 0.0663, 0.3609], ["Sc", 0.1074, 0.1948, 0.9921], ["O", 0.4999, 0.934, 0.6017], ["Al", 0.5263, 0.944, 0.1646], ["Al", 0.7104, 0.318, 0.1918], ["Al", 0.9734, 0.5867, 0.5214], ["N", 0.1076, 0.2131, 0.59], ["O", 0.9134, 0.8791, 0.8357], ["O", 0.308, 0.1863, 0.3046], ["O", 0.329, 0.6329, 0.3311], ["Sc", 0.5354, 0.7308, 0.5526], ["O", 0.7451, 0.0073, 0.5228], ["O", 0.0918, 0.717, 0.8365], ["Al", 0.3139, 0.8023, 0.316], ["Al", 0.6539, 0.9468, 0.6407], ["O", 0.0273, 0.9837, 0.5028], ["Al", 0.808, 0.6988, 0.633], ["Sc", 0.2666, 0.0567, 0.1962], ["O", 0.1955, 0.5659, 0.9899], ["N", 0.5282, 0.6552, 0.9432], ["O", 0.9285, 0.6493, 0.376], ["Sc", 0.7682, 0.1772, 0.7627], ["O", 0.0603, 0.0962, 0.1619], ["N", 0.8329, 0.2422, 0.1113], ["N", 0.9683, 0.7309, 0.1025], ["O", 0.634, 0.2095, 0.275], ["N", 0.6047, 0.3917, 0.0855], ["O", 0.879, 0.9641, 0.0605], ["O", 0.7356, 0.3308, 0.8652], ["N", 0.104, 0.5524, 0.2176], ["Al", 0.412, 0.0479, 0.6751], ["Al", 0.4736, 0.1849, 0.3011], ["Al", 0.0134, 0.9438, 0.1481], ["Sc", 0.9642, 0.2158, 0.2507], ["N", 0.3963, 0.009, 0.8322], ["O", 0.5481, 0.6581, 0.7152], ["O", 0.5069, 0.573, 0.1732], ["O", 0.6969, 0.7952, 0.5826], ["N", 0.7443, 0.7612, 0.9906], ["N", 0.4549, 0.358, 0.3223], ["O", 0.9493, 0.1362, 0.9079], ["Al", 0.2326, 0.6685, 0.8776], ["Al", 0.1673, 0.4585, 0.1089], ["O", 0.4279, 0.4589, 0.5793], ["Sc", 0.1346, 0.431, 0.8602], ["Al", 0.0313, 0.8167, 0.7311], ["Sc", 0.5128, 0.3266, 0.6624], ["Al", 0.4669, 0.5695, 0.8175], ["Sc", 0.3622, 0.1815, 0.8852], ["Sc", 0.891, 0.3725, 0.975], ["Sc", 0.7433, 0.584, 0.3884], ["O", 0.1097, 0.297, 0.3077], ["O", 0.5087, 0.0715, 0.4103]]}, "run_times": ["r²SCAN and HSE06 on the channel in our DFT code, 2 runs (3 to 12 atoms): 24 to 45 s each on 16 vCPUs (AMD EPYC, Intel Xeon).", "melt and quench of the film with PET-MAD, 16 runs (150 atoms): 1,250 to 2,654 s each on 4 vCPUs (AMD EPYC, Intel Xeon).", "relaxation of the sheet on the film with PET-MAD and D3, 16 runs (186 atoms): 527 to 788 s each on 4 vCPUs (AMD EPYC).", "r²SCAN+rVV10 relaxation of the stack in our DFT code, 16 runs (186 atoms): 102 to 157 s each on 16 vCPUs (AMD EPYC).", "melt, quench and vibrations of the glass with PET-MAD, on its energy's gradient, 6 runs (120 atoms): 4,163 to 4,284 s each on 4 vCPUs (AMD EPYC).", "r²SCAN relaxation of the glass in our DFT code, 6 runs (120 atoms): 93 to 362 s each on 16 vCPUs (AMD EPYC, Intel Xeon).", "levels of the glass in our DFT code, once with HSE06 and twice with dielectric-dependent PBE0, 6 runs (120 atoms): 163 to 599 s each on 16 vCPUs (AMD EPYC, Intel Xeon)."]}